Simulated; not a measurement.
{"formula": "AgGaSe2", "space_group": "I-42d", "property": "Seebeck coefficient against doping and temperature", "of": {"carriers": "electrons"}, "method": {"name": "Boltzmann equation at a constant relaxation time, on r²SCAN's bands with spin–orbit coupling", "program": "The DFT code and BoltzTraP2 26.3.1", "known_error": "In our tests on 18 doped crystals with gaps under 1 eV in r²SCAN, it missed 76 measured coefficients by 24 μV/K in the median, and nine in ten by under 100."}, "notes": ["BoltzTraP2 interpolated the bands from 168 k-points that symmetry leaves distinct, and misses further points near the edges by about 1 meV.", "Each mass is that of one parabolic band with as many electrons and the same conductivity or Seebeck coefficient. Those are of the electrons alone, and count the undoped crystal's own among them.", "The values without an axis are for grains of all orientations side by side.", "While one sign of carrier conducts, the coefficient depends on how the relaxation time changes with energy, and not on its length. The second set of values has scattering in proportion to the density of states, which in doped crystals missed measurements by more, nearly always falling short, and sometimes had the wrong sign.", "The highest power factor is sought among the dopings of 10¹⁷ to 10²¹ per cm³ that give the coefficient the carriers' own sign, and leave the Fermi level within 0.5 eV of the gap.", "Doping only moves the Fermi level in the static crystal's bands, which is crude at 10²¹ per cm³. Phonon drag and polarons are left out, and whether the crystal can be so doped or so heated isn't calculated.", "The remaining notes are on the crystal's structure and ground state.", "r²SCAN puts Cu's and Ag's filled d levels too high, so such a compound's gap is typically 0.6 to 1.1 eV too narrow, and can close."], "caution": "Some of these results are doubtful; see the notes after them.", "structure": {"cell": {"a": 6.016, "c": 10.995}, "sites": [["Ag", "4a", 0, 0, 0], ["Ga", "4b", 0, 0, 0.5], ["Se", "8d", 0.2823, 0.25, 0.125]], "relaxed_in": "r²SCAN", "starting_structure": "a measured one from the Crystallography Open Database"}, "values": {"net_doping_per_cm3": [1e+18, 1e+19, 1e+20, 1e+21], "seebeck_coefficient_microvolt_per_K": {"300 K": [-207, -69, null, null], "600 K": [-298, -129, -42, null], "900 K": [-349, -176, -63, null]}, "seebeck_coefficient_with_scattering_by_density_of_states_microvolt_per_K": {"300 K": [-156, -34, null, null], "600 K": [-237, -74, -3, null], "900 K": [-287, -111, -8, null]}, "seebeck_coefficient_by_axis_microvolt_per_K": {"a": {"300 K": [-208, -70, null, null], "600 K": [-299, -130, -43, null], "900 K": [-350, -177, -64, null]}, "c": {"300 K": [-206, -68, null, null], "600 K": [-296, -127, -41, null], "900 K": [-348, -174, -62, null]}}, "conductivity_over_relaxation_time_1e18_per_ohm_m_s": {"300 K": [0.25, 2.1, null, null], "600 K": [0.23, 2.0, 13, null], "900 K": [0.21, 1.9, 12, null]}, "conductivity_over_relaxation_time_by_axis_1e18_per_ohm_m_s": {"a": {"300 K": [0.24, 2.1, null, null], "600 K": [0.22, 1.9, 12, null], "900 K": [0.2, 1.8, 12, null]}, "c": {"300 K": [0.27, 2.3, null, null], "600 K": [0.24, 2.2, 13, null], "900 K": [0.22, 2.0, 13, null]}}, "undoped_seebeck_coefficient_microvolt_per_K": {"600 K": -505, "900 K": -354}, "undoped_seebeck_coefficient_with_scattering_by_density_of_states_microvolt_per_K": {"600 K": -667, "900 K": -430}, "undoped_seebeck_coefficient_by_axis_microvolt_per_K": {"a": {"600 K": -514, "900 K": -351}, "c": {"600 K": -489, "900 K": -357}}, "undoped_conductivity_over_relaxation_time_1e18_per_ohm_m_s": {"600 K": 0.0015, "900 K": 0.042}, "undoped_conductivity_over_relaxation_time_by_axis_1e18_per_ohm_m_s": {"a": {"600 K": 0.0014, "900 K": 0.04}, "c": {"600 K": 0.0016, "900 K": 0.044}}, "undoped_carriers_of_each_sign_per_cm3": {"600 K": 5700000000000000.0, "900 K": 1.8e+17}, "fermi_level_above_the_conduction_band_bottom_eV": {"300 K": [0.02, 0.15, null, null], "600 K": [-0.04, 0.13, 0.5, null], "900 K": [-0.12, 0.09, 0.48, null]}, "conductivity_mass_in_electron_masses": {"300 K": [0.11, 0.13, null, null], "600 K": [0.12, 0.14, 0.22, null], "900 K": [0.14, 0.15, 0.23, null]}, "seebeck_mass_in_electron_masses": {"300 K": [0.1, 0.11, null, null], "600 K": [0.11, 0.11, 0.15, null], "900 K": [0.11, 0.12, 0.15, null]}, "highest_power_factor_over_relaxation_time_1e10_W_per_m_K2_s": {"300 K": 1.2, "600 K": 3.3, "900 K": 6.0}, "doping_at_that_power_factor_per_cm3": {"300 K": 3e+18, "600 K": 9e+18, "900 K": 2e+19}, "seebeck_coefficient_at_that_power_factor_microvolt_per_K": {"300 K": -136, "600 K": -136, "900 K": -135}, "gap_of_these_bands_eV": 0.8}, "ground_state": {"method": "r²SCAN", "program": "dft", "energy_above_hull_meV_per_atom": 0, "magnetic_order": "none"}, "notes_on_the_results": {"notes": ["The bands have a gap of 0.80 eV, against a gap of 0.84 eV without spin–orbit coupling.", "Within 0.3 eV of their bottom, the conduction bands have minima at Γ (one valley).", "The undoped values hang on the gap, and the coefficient above all on the assumption that electrons and holes have the same relaxation time. At 600 K they hold only for a perfect crystal, since a real one's defects can outnumber so few carriers. At 300 K the gap is too wide for the sums to give them.", "A null Seebeck coefficient at one doping is where the Fermi level would lie over 0.5 eV beyond the gap, which wasn't calculated."]}, "run_times": {"this_property": ["r²SCAN+SOC single point with band energies, 4 runs (8 atoms, 5×5×5 k-mesh): from 19 s (bands at 16 k-points) to 44 s (bands at 82 k-points) on 16 vCPUs (AMD EPYC), summing to 2.2 min.", "BoltzTraP2, band interpolation and Boltzmann transport (8 atoms, 10 bands, 168 irreducible k-points): 9 s on 4 vCPUs (AMD EPYC).", "BoltzTraP2, band interpolation and search for valleys (8 atoms, 10 bands, 168 irreducible k-points): 8 s on 4 vCPUs (AMD EPYC).", "Together these used 37 vCPU-minutes."]}}